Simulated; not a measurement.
{"formula": "LiZnN", "space_group": "F-43m", "property": "spin–orbit splittings at the band edges", "method": {"name": "r²SCAN with spin–orbit coupling", "program": "dft", "known_error": "In our tests on 11 semiconductors with no atom heavier than tellurium, r²SCAN's split-off energies were typically 5% under the measured ones (in Carrier and Wei, arXiv:cond-mat/0403409), while its gaps are usually too narrow, and its spin splittings have had only one test against measurement (Sakano et al., arXiv:1205.3005)."}, "notes": ["The bands, and so the gap, were made self-consistent with spin–orbit coupling, with no atom moved."], "caution": "The crystal's structure or ground state is in some doubt; see the notes after the results.", "values": {"r²SCAN_gap_without_the_coupling_eV": 1.05, "r²SCAN_gap_with_the_coupling_eV": 1.04, "valence_top_at": "Γ", "conduction_bottom_at": "Γ", "valence_split_off_energy_eV": 0.022, "valence_spin_splitting_meV": 0, "valence_spin_splitting_coefficient_α_eV_Å": "under 0.05", "conduction_spin_splitting_meV": 0, "conduction_spin_splitting_coefficient_α_eV_Å": "under 0.05"}, "measured": ["The measured band gap is 1.91 eV, at an unstated temperature, taken here to be of the form with space group F-43m (quoted by Dey et al., arXiv:2302.04861, 2023).", "A measured gap includes the effects of vibrations and of spin–orbit coupling, which usually narrow it, and an optical one is lower again by the exciton's binding. Where the gap is indirect, a value that isn't said to be direct or indirect may be the lowest direct gap.", "Measured: band gap 1.98 eV (photoacoustic spectroscopy)."], "structure": {"cell": {"a": 4.863}, "sites": [["Li", "4a", 0, 0, 0], ["Zn", "4b", 0.5, 0.5, 0.5], ["N", "4c", 0.25, 0.25, 0.25]], "relaxed_in": "r²SCAN", "starting_structure": "a measured one from the Crystallography Open Database"}, "ground_state": {"method": "r²SCAN", "program": "dft", "energy_above_hull_meV_per_atom": 0, "magnetic_order": "none"}, "notes_on_the_results": {"notes": ["Without the coupling, the valence edge at Γ is a threefold level. With it, the edge there is twofold, counting spins, and a fourfold level lies 22 meV lower, which is the split-off energy. The coupling has the reverse of its sign in p orbitals, so papers often give this energy a minus sign.", "Without the coupling, the conduction edge isn't a threefold level that lies clear of the other bands, so it gets no split-off energy.", "Spins at the valence edge: the band's two branches lie within 1 meV of each other. Near Γ they have no splitting that is linear in k, or one with a coefficient under 0.05 eV Å.", "Spins at the conduction edge: the band's two branches lie within 1 meV of each other. Near Γ they have no splitting that is linear in k, or one with a coefficient under 0.05 eV Å.", "The remaining notes are on the crystal's structure and ground state.", "Learned potentials relaxed some other structures of this formula and put them higher, and DFT didn't calculate them, so one may still be lower.", "At its size, the gap in r²SCAN is typically 20 to 40% too narrow, by our tests, and can be under half the real one."]}, "run_times": {"this_property": ["r²SCAN+SOC single point with band energies (3 atoms, 7×7×7 k-mesh, with a search for the band edges over many further k-points): 4 s on 4 vCPUs (AMD EPYC)."]}}